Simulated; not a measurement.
{"formula": "Ca2Pt4Zn3", "space_group": "Cmce", "property": "relaxed structure and formation energy", "method": {"name": "r²SCAN", "program": "our DFT code", "known_error": "On alloys and other crystals with few anions or none in our tests, it missed measured formation enthalpies by 0.05 eV per atom and volumes by 1.5% on average. Its competing phases and elements may have used any of our builds. Put on one zero, their energies agreed within 0.13 meV per atom in nine of ten, but about one magnetic run in fifty ended in another state."}, "notes": ["A learned potential took the relaxation's first steps, and DFT finished it. No distortion of lower symmetry was looked for, except any that an order of spins or orbitals brings, so the crystal may be unstable against one.", "The values with spin–orbit coupling rest on a further run, with no atom moved. All the others leave it out. In our tests on six compounds, our DFT code and VASP differed by 0.01 eV per atom on average in the coupling's effect on the formation energy.", "The hull is built from a list of measured and predicted phases of these elements, in the same method. Most of those were relaxed by a learned potential and then loosely by DFT, which in a few left the potential's cell as it was.", "In our tests the cohesive energies of 22 transition metals missed by 0.4 eV per atom on average, and a compound carries its elements' errors in proportion.", "The states at the Fermi level are averaged over about 0.1 eV.", "A label such as Pt1 counts that element's sites, in the structure's order.", "The formation energy is relative to fcc Ca, fcc Pt and hcp Zn.", "Our list of phases has no other structure of this formula, so none was compared."], "values": {"formation_energy_eV_per_atom": -0.821, "energy_above_hull_meV_per_atom": 33, "cohesive_energy_eV_per_atom": 4.3, "band_gap_eV": 0.0, "states_at_fermi_level_per_eV_per_atom": 0.32, "unenhanced_sommerfeld_coefficient_mJ_per_K2_per_mol_of_atoms": 0.76, "density_g_per_cm3": 11.08, "volume_Å3_per_atom": 17.59, "magnetic_order": "none", "formation_energy_with_spin_orbit_eV_per_atom": -0.785, "band_gap_with_spin_orbit_eV": 0.0, "states_at_fermi_level_with_spin_orbit_per_eV_per_atom": 0.33, "dimensions_of_bonding": 3, "is_polar": false, "nearest_neighbours_Å": {"Pt–Zn": 2.54, "Ca–Pt": 2.95}, "neighbours": {"Ca": "8 Pt at 2.95 to 3.52 Å, 7 Zn at 3.06 to 3.55 Å and 3 Ca (1 at 3.46 and 2 at 3.62 Å)", "Pt1": "3 Zn (2 at 2.54 and 1 at 2.59 Å), 4 Pt (2 at 2.79 and 2 at 2.92 Å) and 4 Ca (2 at 2.95 and 2 at 3.19 Å)", "Pt2": "5 Zn (4 at 2.61 and 1 at 2.67 Å), 2 Pt at 2.92 Å and 4 Ca (2 at 3.05, 1 at 3.07 and 1 at 3.52 Å)", "Zn1": "6 Pt (4 at 2.54 and 2 at 2.67 Å) and 6 Ca (4 at 3.28 and 2 at 3.40 Å) [icosahedron]", "Zn2": "5 Pt (1 at 2.59 and 4 at 2.61 Å), 2 Zn at 2.79 Å and 4 Ca (2 at 3.06 and 2 at 3.55 Å)"}, "lowest_mixture_of_other_formulas": [{"formula": "CaPt2Zn", "space_group": "R-3m", "share_of_atoms": 0.667, "formation_energy_eV_per_atom": -0.917, "structure_is_by_analogy": true}, {"formula": "CaPt2Zn3", "space_group": "P6/mmm", "share_of_atoms": 0.333, "formation_energy_eV_per_atom": -0.729, "structure_is_by_analogy": true}], "energy_above_that_mixture_meV_per_atom": 33}, "structure": {"cell": {"a": 5.581, "b": 15.348, "c": 7.394}, "sites": [["Ca", "8f", 0, 0.1031, 0.4063], ["Pt", "8e", 0.25, 0.4323, 0.25], ["Pt", "8f", 0, 0.1737, 0.0181], ["Zn", "4a", 0, 0, 0], ["Zn", "8e", 0.25, 0.2638, 0.25]], "relaxed_in": "r²SCAN", "before_relaxation": {"source": "a calculated one from the Alexandria database", "space_group": "Cmce", "cell": {"a": 5.651, "b": 15.476, "c": 7.46}, "sites": [["Ca", "8f", 0, 0.1032, 0.4067], ["Pt", "8e", 0.25, 0.4325, 0.25], ["Pt", "8f", 0, 0.173, 0.0184], ["Zn", "4a", 0, 0, 0], ["Zn", "8e", 0.25, 0.2635, 0.25]]}}, "notes_on_the_results": {"notes": ["The relaxed crystal is itself among the listed phases, one from Alexandria.", "No lower state came from starting with parallel spins."]}, "run_times": {"relaxation_and_ground_state": ["The learned potential PET-MAD, first guess at the structure, which DFT may not use (18 atoms): 15 s on 4 vCPUs (AMD EPYC).", "Our DFT code, r²SCAN single point, 2 runs (18 atoms, spin-polarised): 8 s (120 k-points, light settings) and 9 s (36 k-points) on 16 vCPUs (AMD EPYC).", "Our DFT code, r²SCAN single point, 3 runs (18 atoms): from 21 s (120 k-points, light settings) to 2.6 min (120 k-points, spin-polarised, light settings) on 4 vCPUs, summing to 3.9 min.", "Our DFT code, r²SCAN relaxation (18 atoms, 144 k-points, 5 steps): 4 s on one H100 GPU.", "Our DFT code, r²SCAN single point with band energies (18 atoms, 160 k-points, bands at 152 k-points): 68 s on 16 vCPUs (Intel Xeon).", "Our DFT code, r²SCAN single point with density of states (18 atoms, 72 k-points, 576-point k-mesh for the density of states): 23 s on 16 vCPUs (AMD EPYC).", "Our DFT code, r²SCAN+SOC single point with density of states (18 atoms, 72 k-points, 576-point k-mesh for the density of states): 3.7 min on 16 vCPUs (Intel Xeon).", "Together these used 1.7 vCPU-hours and 4 s of an H100."]}}